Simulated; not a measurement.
{"formula": "Nb2SeS3", "space_group": "P3m1", "property": "Bader charges", "method": {"name": "r²SCAN+rVV10, with Bader's analysis of the density", "program": "our DFT code", "known_error": "In our tests on over 100 crystals, our DFT code's and VASP's mean charges of an element differed by 0.01 e in the median, and by about 0.3 e at most, in perchlorates, where our DFT code's match a calculation with all the electrons."}, "notes": ["Sites are numbered by element in the order of the structure's list, and are given only where an element's atoms differ by 0.05 e or more.", "A Bader charge is not an oxidation state: in a salt it's usually smaller, and in an alloy it also counts how the atoms share the space.", "Our own script averages the atoms' charges, and gives any maximum of the density on a bond between two like atoms of a non-metal or metalloid to those atoms.", "Electrons between the atoms, as in an electride, count as an atom's unless the density has a maximum there.", "The remaining notes are on the crystal's structure and ground state.", "r²SCAN+rVV10 can give a metal moments that are too large, or that the real one lacks, and can choose the wrong order."], "caution": "The crystal's structure or ground state is in some doubt; see the notes after the results.", "structure": {"cell": {"a": 3.377, "c": 12.295}, "sites": [["Nb", "1a", 0, 0, 0], ["Nb", "1a", 0, 0, 0.4853], ["Se", "1b", "1/3", "2/3", 0.6258], ["S", "1b", "1/3", "2/3", 0.3621], ["S", "1c", "2/3", "1/3", 0.1257], ["S", "1c", "2/3", "1/3", 0.8741]], "relaxed_in": "r²SCAN+rVV10", "starting_structure": "a calculated one from the Open Quantum Materials Database"}, "values": {"mean_charges_e": {"Nb": 1.68, "Se": -0.71, "S": -0.88}, "charges_of_unlike_sites_e": {"Nb1": 1.74, "Nb2": 1.62}, "mean_basin_volumes_Å3": {"Nb": 12.9, "Se": 25.5, "S": 23.3}}, "ground_state": {"method": "r²SCAN+rVV10", "program": "our DFT code", "energy_above_hull_meV_per_atom": 11, "magnetic_order": "ferromagnetic", "kind_of_order_is_decided_in_this_method": false}, "notes_on_the_results": {"notes": ["The remaining notes are on the crystal's structure and ground state.", "The magnetic order is undecided, since the lowest states are too close to rank with confidence."]}, "run_times": {"this_property": ["Our DFT code, r²SCAN+rVV10 single point with Bader charges (6 atoms, 1,024 k-points, spin-polarised): 41 s on 16 vCPUs (AMD EPYC)."]}}